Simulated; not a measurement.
{"title": "A matched pair for the selective deposition of Al₂O₃: AlEt₃, with SiMe₃(NMe₂) as the inhibitor, on W(110) and on SiO₂", "precursor": "AlEt₃ [triethylaluminium]", "inhibitor": "SiMe₃(NMe₂) [(dimethylamino)trimethylsilane]", "co-reactant": "H₂O [water]", "series": ["Selective deposition: AlEt₃ [triethylaluminium], after SiMe₃(NMe₂) [(dimethylamino)trimethylsilane], on two surfaces. The first is each member in turn, and the second is amorphous SiO₂ with 4.1 OH per nm²", "Selective deposition: each precursor, after SiMe₃(NMe₂) [(dimethylamino)trimethylsilane], on two surfaces. The first is bare W(110), and the second is amorphous SiO₂ with 4.1 OH per nm²"], "method": "Plane-wave PAW DFT, on periodic slabs. Learned potentials quenched any glass and proposed the poses and paths, and r²SCAN+rVV10 refined the lowest, so it gives the structures, bond lengths and charges. The other functionals' energies are single points on those structures, with hybrids only where the slab has a gap. A lower pose or path may exist, and only a few sorts of first reaction were searched. On a layer those were up to three sorts at what is left of the surface, and one attack on the inhibitor.", "known_errors": "Such calculations failed our test of whether they predict a measured selectivity. A kinetic rule, which we fixed beforehand, turned their energies into a call of growth on one surface, on the other, or with no selectivity. It was right for 22 of 50 published cases (44%), where always saying “no selectivity” is right for 25. Of the 25 selective cases it got 6 and had 3 backwards, and it called 9 of the other 25 selective. Where all the functionals agreed it was right for 19 of 38. On 24 further cases it got 11, as does that same guess. This tests the slabs, the energies and that rule together, and says nothing of any one energy's accuracy. The simpler comparisons of rates that are given here weren't tested themselves, and neither they nor the methods' agreement should be read as a forecast of whether or where a film grows. Each surface is one small, ideal patch, which is taken to stay as it is. A rate is that of the most reactive site that was found, however scarce, so a face with few such sites can seem as reactive as one with many. Steps, grain boundaries, dirt, later reactions, the precursor's decomposition in the gas and the growth of nuclei are left out, so a ratio of first steps' rates isn't a film's selectivity. This method's transition states missed our check against measurements: r²SCAN+rVV10 put 18 of 19, mostly of small molecules on silicon and metals, lower against the gas than experiments do, and was off by 0.38 eV on average (76% of their mean size, or 3.7 decades in a rate at 250 °C), and rev-vdW-DF2 by 0.30 eV (59%). A second check judged r²SCAN+rVV10's mean errors by pass marks that we fixed beforehand. Its measurements are mostly of small molecules, and its desorptions mostly of weakly bound ones, near 200 K. The 55 free-energy barriers to desorption from metals were 22% off, mostly too high, which passes, but is no better than guessing one value for all (rev-vdW-DF2 was 30% off, mostly too low, and misses). Without Au and Ag r²SCAN+rVV10's error is 32%, which would miss. The 31 on bare oxides and graphite were 18% off, which passes (rev-vdW-DF2 was 29% off, and misses). The 20 prefactors of desorption were 1.5 decades off, mostly too high, which only just passes, but is no better than guessing one value for all. The 16 free-energy barriers to a first reaction on metals were 26% off, mostly too low, which misses (rev-vdW-DF2 was 26% off, mostly too low, and misses). The 14 free-energy barriers to a layer's decomposition on metals were 51% off, mostly too high, which misses, and is no better than guessing one value for all (rev-vdW-DF2 was 50% off, and misses). The worst was four times too high, in a perfect layer that left its fragments no free site, and 3 more layers gave no value. The 10 chances that a precursor reacts at a collision were 4.2 decades off, too high in 8, which misses, and is no better than guessing one value for all (rev-vdW-DF2 was 4.0 decades off, too high in 8, and misses). About half of those references are our estimates from the dose that saturates a face, whereas the calculation is for its best site. The 12 chances that H₂ or CH₄ reacts at a collision with a metal were 1.6 decades off, too high in 12, which passes (rev-vdW-DF2 was 1.0 decades off, too high in 10, and passes). The 43 full layers' densities were 27% off, which misses. On metals the outcome was right for 42 of 43 molecules that react on heating, and 18 of 27 that leave whole, which misses. Another 5 of its slowest cases hadn't ended. No rate was checked for a precursor of Mo, Ru or Hf, on a native oxide, or for any precursor on a layer. The SiO₂ slab isn't in its lowest form. The values here count from the slab as it was prepared, unless they say otherwise.", "definitions": "Energies are electronic ones, in eV, with no zero-point term. A binding energy, a top and a reaction energy count from the surface and the molecule apart, and are negative where they lie lower. A reaction's top is its highest saddle, or what stands in for one, and its products may lie higher still. Its barrier is that top above the whole molecule's bound state, as it's given. No barrier was searched between that state and the gas or a path's start, so the desorption barrier is taken as the binding's size. A reaction's values are those of the site where its path was followed, and its product may lie lower at another. A table of the fastest reaction's rates takes each method's own fastest at each temperature. But on a layer each reaction's way in from the gas was followed too, and gives the top where it's the harder step. A layer's loss counts from the intact layer, with any co-reactant apart. It's that of one of the better-held molecules, so a weaker one may go sooner, and the last ones later. A method that has no value for it is given r²SCAN+rVV10's in the fates. Those and the uptakes are a freshly dosed layer's, before any co-reactant. A star marks what is bound to the surface, and ·H a molecule or ligand that has taken up a hydrogen.", "rates": {"about": "Rates are by transition-state theory, from each named method's energies on r²SCAN+rVV10's structures, with a value for each temperature. The spread is the range of the methods' logarithms. rev-vdW-DF2 and optB88-vdW are close kin, so their agreement shows little. Gases are ideal, with their translation, rigid rotation, symmetry number and spin. Calculated vibrations are r²SCAN+rVV10's harmonic ones, of the whole molecule and of the surface's light atoms that it engages. A small imaginary one counts as real, and any under 50 cm⁻¹ is raised to that. Estimated vibrations come from a rule of ours, which turns a gas's rigid motions into soft vibrations and is fitted to calculated ones, so their prefactors are only typical ones. On 919 calculated states, most of them outside that fit, it misses the free energy's thermal part by 12% on average (about 13-fold in a rate at 280 °C), and by far more with bulky ligands, so it's shifted to match a like calculated state where there is one. For a bulky precursor that is bonded or reacting on an insulator's layer, that shift instead comes from fits of ours to how tightly its structure is held, made on about 4,000 calculated states. With each face left out in turn, they miss those states' thermal part by 5% on average (about threefold in a rate at 250 °C). They're less sure in the most crowded states, and at a top that is no saddle. On a conductor's layer the same fits are used, and are less sure, since they were made on insulators. They're corrected there by half of their mean miss on the clean face, for that precursor or else for others. Every site is taken to cover 0.2 nm², to match the calculated one, to ignore its neighbours and to trap each molecule that strikes it while it's empty. Desorption follows from that by detailed balance. “At once” marks a constant over kT/h, about 10¹³ s⁻¹, where this theory fails and no spread is given. A reaction's rate is how fast an unreacted site is converted for good, if that were its only reaction. A product can fall back until its by-product leaves, or until a further step uses it up, which is assumed to take a second. Only the time that a site spends unreacted is counted, so a rate can exceed that step's. A layer's group that leaves as a molecule counts as lost only once it's in the gas. An H atom that splits off an arriving molecule on a metal is assumed not to return. The rate includes the wait for a molecule, so it can't exceed the collisions, and methods that all reach that limit may still differ on the barrier. Tunnelling, other conformers and a weakly bound molecule's free gliding are left out, so the spread isn't the whole error. These are single steps on an ideal face, and not rates of growth.", "celsius": [150, 250, 350], "pressures_Pa": {"precursor": 10, "inhibitor": 100, "co-reactant": 100}}, "surfaces": {"W(110)": {"is": "bare W(110)", "work_function_eV": {"r²SCAN+rVV10": 4.99}}, "SiO₂": {"is": "amorphous SiO₂ with 4.1 OH per nm²", "note": "This is one patch of 1.5 nm² of one glass, whose sites differ from each other and from other patches'. It has strained small rings, and hollows about 5 Å deep.", "slab's_band_edges_from_the_vacuum_eV": {"r²SCAN+rVV10": {"highest_filled": -8.15, "lowest_empty": -1.93}, "HSE06-D3(BJ)": {"highest_filled": -9.09, "lowest_empty": -1.75}}}}, "precursor_on_the_clean_surfaces": {"W(110)": {"cell": "1.13 nm², 64 atoms before the gas, 3×3 k-points and 510 eV", "whole_molecule": {"held_by": "3 bonds between its Al and the face's W and 2 bonds between its C and the face's W", "shortest_distances_Å": {"its Al to the face's W": 2.63, "its C to the face's W": 2.44}, "its_most_stretched_bond": "Al–C, by 10%", "bader_charge_of_the_bound_molecule_e": 0.04, "binding_energy_eV": {"r²SCAN+rVV10": -2.74, "rev-vdW-DF2": -2.25, "optB88-vdW": -2.13, "spread": "0.61 eV (22%)"}, "vibrations": "calculated", "desorption": {"log10_prefactor_per_second_at_250_C": 20.1, "log10_rate_constant_per_second": {"r²SCAN+rVV10": [-12.6, -6.3, -2.1], "rev-vdW-DF2": [-6.8, -1.6, 1.8], "optB88-vdW": [-5.3, -0.4, 2.8], "spread": [7.3, 5.9, 4.9]}}}, "fastest_reaction_by_r²SCAN+rVV10_at_250_C": {"equation": "AlEt₃ → C₆H₁₄Al* + H*, by C–H scission", "doubts": ["Some of these results are doubtful; see the notes after them."], "sort": "scission of one of its C–H bonds", "lengths_at_its_top_Å": {"C–H, parting": 1.61}, "bader_charge_of_the_gas's_atoms_at_its_end_e": -0.88, "reaction_energy_eV": {"r²SCAN+rVV10": -3.72, "rev-vdW-DF2": -3.15, "optB88-vdW": -2.92, "spread": "0.80 eV (22%)"}, "vibrations": "calculated and estimated", "log10_prefactor_per_second_at_250_C": 12.7, "notes_on_the_results": {"doubts": ["Another proposed path, which might be lower, came to nothing in DFT.", "Its reaction energy is that of a lower form of the product, to which no way was calculated."]}}, "other_reactions": [{"equation": "AlEt₃ → AlEt₂* + Et*", "doubts": ["Some of these results are doubtful; see the notes after them."], "r²SCAN+rVV10": {"reaction_energy_eV": -3.36}, "notes_on_the_results": {"doubts": ["Another proposed path, which might be lower, came to nothing in DFT.", "Its saddle is very loose, or another motion's."]}}]}, "SiO₂": {"cell": "1.45 nm², 101 atoms before the gas, 1×1 k-points and 540 eV", "whole_molecule": {"held_by": "1 bond between its Al and the face's O", "shortest_distances_Å": {"its Al to the face's O": 1.97}, "bader_charge_of_the_bound_molecule_e": 0.06, "binding_energy_eV": {"r²SCAN+rVV10": -1.25, "rev-vdW-DF2": -1.03, "optB88-vdW": -1.23, "HSE06-D3(BJ)": -1.24, "ωB97M-V": -1.19, "spread": "0.22 eV (18%)"}, "vibrations": "calculated", "desorption": {"log10_prefactor_per_second_at_250_C": 19.8, "log10_rate_constant_per_second": {"r²SCAN+rVV10": [6.0, 8.6, 10.4], "rev-vdW-DF2": [8.5, 10.7, 12.1], "optB88-vdW": [6.2, 8.8, 10.6], "HSE06-D3(BJ)": [6.1, 8.7, 10.5], "ωB97M-V": [6.7, 9.2, 10.9], "spread": [2.5, 2.1, 1.7]}}}, "fastest_reaction_by_r²SCAN+rVV10_at_250_C": {"equation": "O–H* + AlEt₃ → O–AlEt₂* + C₂H₆", "sort": "exchange of its Et with the face's O–H", "lengths_at_its_top_Å": {"O–H, parting": 1.13, "Al–C, parting": 2.09, "H–C, forming": 1.54, "Al–O, forming": 2.93}, "reaction_energy_with_the_by_product_in_the_gas_eV": {"r²SCAN+rVV10": -2.68, "rev-vdW-DF2": -2.56, "optB88-vdW": -2.77, "HSE06-D3(BJ)": -2.71, "ωB97M-V": -2.66, "spread": "0.21 eV (8%)"}, "the_same_with_the_product_settled_to_a_lower_form_which_the_rates_do_not_use_eV": {"r²SCAN+rVV10": -2.95, "rev-vdW-DF2": -2.71, "optB88-vdW": -2.92, "HSE06-D3(BJ)": -2.88, "ωB97M-V": -2.91, "spread": "0.24 eV (8%)"}, "desorption_barrier_of_the_by_product_eV": {"r²SCAN+rVV10": 0.27, "rev-vdW-DF2": 0.23, "optB88-vdW": 0.3, "HSE06-D3(BJ)": 0.27, "ωB97M-V": 0.26, "spread": "0.07 eV (26%)"}, "vibrations": "calculated", "log10_prefactor_per_second_at_250_C": 13.3}}}, "inhibitor_on_the_clean_surfaces": {"W(110)": {"cell": "1.13 nm², 64 atoms before the gas, 3×3 k-points and 510 eV", "whole_molecule": {"held_by": "1 bond between its N and the face's W", "shortest_distances_Å": {"its N to the face's W": 2.41}, "its_most_stretched_bond": "Si–N, by 6%", "bader_charge_of_the_bound_molecule_e": -0.08, "binding_energy_eV": {"r²SCAN+rVV10": -1.38, "rev-vdW-DF2": -1.11, "optB88-vdW": -1.14, "spread": "0.27 eV (20%)"}, "vibrations": "calculated", "desorption": {"log10_prefactor_per_second_at_250_C": 19.1, "log10_rate_constant_per_second": {"r²SCAN+rVV10": [3.1, 6.2, 8.3], "rev-vdW-DF2": [6.4, 8.8, 10.5], "optB88-vdW": [6.1, 8.6, 10.2], "spread": [3.3, 2.6, 2.2]}}}, "fastest_reaction_by_r²SCAN+rVV10_at_250_C": {"equation": "SiMe₃(NMe₂) → C₅H₁₄NSi* + H*, by C–H scission", "doubts": ["Some of these results are doubtful; see the notes after them."], "sort": "scission of one of its C–H bonds", "lengths_at_its_top_Å": {"C–H, parting": 1.39}, "bader_charge_of_the_gas's_atoms_at_its_end_e": -1.13, "reaction_energy_eV": {"r²SCAN+rVV10": -2.61, "rev-vdW-DF2": -2.16, "optB88-vdW": -2.03, "spread": "0.58 eV (22%)"}, "vibrations": "calculated", "log10_prefactor_per_second_at_250_C": 12.1, "notes_on_the_results": {"doubts": ["Its reaction energy is that of a lower form of the product, to which no way was calculated."]}}, "other_reactions": [{"equation": "SiMe₃(NMe₂) → SiMe₃* + NMe₂*", "doubts": ["Some of these results are doubtful; see the notes after them."], "r²SCAN+rVV10": {"reaction_energy_eV": -2.57}, "notes_on_the_results": {"doubts": ["No path was found.", "On its path the molecule comes near its periodic image, so the values include that contact."]}}]}, "SiO₂": {"cell": "1.45 nm², 101 atoms before the gas, 1×1 k-points and 540 eV", "whole_molecule": {"held_by": "1 hydrogen bond between its N and the face's H", "shortest_distances_Å": {"its N to the face's H": 1.61}, "its_most_stretched_bond": "Si–N, by 3%", "bader_charge_of_the_bound_molecule_e": 0.12, "binding_energy_eV": {"r²SCAN+rVV10": -1.08, "rev-vdW-DF2": -1.06, "optB88-vdW": -1.3, "HSE06-D3(BJ)": -1.18, "ωB97M-V": -1.06, "spread": "0.24 eV (22%)"}, "vibrations": "calculated", "desorption": {"log10_prefactor_per_second_at_250_C": 18.4, "log10_rate_constant_per_second": {"r²SCAN+rVV10": [6.5, 8.8, 10.3], "rev-vdW-DF2": [6.8, 9.0, 10.5], "optB88-vdW": [4.0, 6.7, 8.6], "HSE06-D3(BJ)": [5.4, 7.9, 9.6], "ωB97M-V": [6.9, 9.1, 10.6], "spread": [2.9, 2.4, 2.0]}}}, "fastest_reaction_by_r²SCAN+rVV10_at_250_C": {"equation": "O–H* + SiMe₃(NMe₂) → O–SiMe₃* + HNMe₂", "doubts": ["Some of these results are doubtful; see the notes after them."], "sort": "exchange of its NMe₂ with the face's O–H", "lengths_at_its_top_Å": {"O–H, parting": 2.16, "H–N, forming": 1.02, "Si–O, forming": 1.93}, "reaction_energy_with_the_by_product_in_the_gas_eV": {"r²SCAN+rVV10": -0.99, "rev-vdW-DF2": -0.92, "optB88-vdW": -1.02, "HSE06-D3(BJ)": -1.01, "ωB97M-V": -1.0, "spread": "0.10 eV (10%)"}, "desorption_barrier_of_the_by_product_eV": {"r²SCAN+rVV10": 0.51, "rev-vdW-DF2": 0.47, "optB88-vdW": 0.66, "HSE06-D3(BJ)": 0.54, "ωB97M-V": 0.54, "spread": "0.19 eV (37%)"}, "vibrations": "calculated", "log10_prefactor_per_second_at_250_C": 12.1, "notes_on_the_results": {"doubts": ["An approximate top stands in for its transition state, so its rate is rough.", "Its top is a saddle that a separate search of ours found, and wasn't converged again here."]}}}}, "inhibitor_layers": {"W(110)": {"form": "a layer of SiC₅H₁₄N from SiMe₃(NMe₂), held by C–W and N–W bonds (SiMe₃(NMe₂) → SiC₅H₁₄N* + ½ H₂)", "molecules_in_the_cell": 3, "molecules_per_nm2": 2.0, "height_Å": 5.4, "bonds_to_the_face": {"Si–W": {"for_each_molecule": 0.3, "mean_Å": 3.18}, "C–W": {"for_each_molecule": 2.3, "mean_Å": 2.36}, "N–W": {"for_each_molecule": 1.0, "mean_Å": 2.4}}, "share_of_the_face_hidden_from_above": 0.84, "widest_opening_from_above_Å": 1.4, "widest_opening_with_one_missing_Å": 7.0, "energy_of_adding_the_first_eV": {"r²SCAN+rVV10": -1.63, "rev-vdW-DF2": -1.39, "optB88-vdW": -1.34, "spread": "0.29 eV (18%)"}, "loss_by_heat": {"equation": "C₅H₁₄NSi* → CH₂* + C₄H₁₂NSi*", "doubts": ["Only the scission of one of each molecule's Si–C bonds was searched. Its other bonds may part far sooner.", "Some of these results are doubtful; see the notes after them."], "reaction_energy_eV": {"r²SCAN+rVV10": -0.3, "rev-vdW-DF2": -0.24, "optB88-vdW": -0.12, "spread": "0.18 eV (60%)"}, "vibrations": "calculated and estimated", "log10_rate_of_crossing_its_top_per_molecule_per_second": {"r²SCAN+rVV10": [10.7, 11.0, 11.3], "rev-vdW-DF2": [10.5, 10.9, 11.1], "optB88-vdW": [9.7, 10.2, 10.6], "spread": [1.0, 0.8, 0.7]}, "notes_on_the_results": {"doubts": ["By r²SCAN+rVV10 at 250 °C its product mostly falls back, so its rate of crossing is an upper limit on its decomposing by this path.", "In C₅H₁₄NSi* → CH₂* + C₄H₁₂NSi* nothing was followed to the gas. Its products lie where the path ended, which may be far above their lowest places. So the molecule may decompose nearly as fast as it crosses that top."]}}, "loss_by_H₂O": {"equation": "C₅H₁₄NSi* + H₂O → SiMe₃(NMe₂) + OH*", "doubts": ["Some of these results are doubtful; see the notes after them."], "reaction_energy_with_the_by_product_in_the_gas_eV": {"r²SCAN+rVV10": 0.43, "rev-vdW-DF2": 0.32, "optB88-vdW": 0.3, "spread": "0.13 eV (30%)"}, "the_same_with_the_product_settled_to_a_lower_form_which_the_rates_do_not_use_eV": {"r²SCAN+rVV10": 0.1, "rev-vdW-DF2": 0.02, "optB88-vdW": 0.02, "spread": "0.08 eV (80%)"}, "vibrations": "calculated", "log10_rate_per_molecule_per_second": {"r²SCAN+rVV10": [-1.4, -0.8, -0.4], "rev-vdW-DF2": [-1.6, -1.0, -0.5], "optB88-vdW": [-0.6, -0.1, 0.2], "spread": [1.0, 0.9, 0.7]}, "notes_on_the_results": {"doubts": ["The layer is crowded, in that its weakest molecule gains 0.3 eV less than a lone one in r²SCAN+rVV10. Any one molecule's loss can relieve that, so a fast loss may only thin the layer."]}}}, "SiO₂": {"form": "a layer of SiC₃H₉ from SiMe₃(NMe₂), held by Si–O bonds, in place of some of the face's H (SiMe₃(NMe₂) + H* → SiC₃H₉* + C₂H₇N)", "molecules_in_the_cell": 4, "molecules_per_nm2": 2.8, "height_Å": 3.1, "bonds_to_the_face": {"Si–O": {"for_each_molecule": 1.0, "mean_Å": 1.67}}, "share_of_the_face_hidden_from_above": 0.79, "widest_opening_from_above_Å": 3.2, "widest_opening_with_one_missing_Å": 5.1, "face's_protons_left_in_the_cell": {"O–H": 2}, "energy_of_adding_the_first_eV": {"r²SCAN+rVV10": -1.06, "rev-vdW-DF2": -0.97, "optB88-vdW": -1.11, "HSE06-D3(BJ)": -1.12, "ωB97M-V": -1.06, "spread": "0.15 eV (14%)"}, "loss_by_heat": {"equation": "C₃H₉OSi* + H* → C₃H₁₀OSi", "doubts": ["Some of these results are doubtful; see the notes after them."], "reaction_energy_with_the_by_product_in_the_gas_eV": {"r²SCAN+rVV10": 2.16, "rev-vdW-DF2": 1.95, "optB88-vdW": 2.21, "HSE06-D3(BJ)": 2.31, "ωB97M-V": 2.17, "spread": "0.36 eV (17%)"}, "vibrations": "calculated and estimated", "log10_rate_per_molecule_per_second": {"r²SCAN+rVV10": [-5.6, -1.4, 1.1], "rev-vdW-DF2": [-3.7, -0.4, 1.9], "optB88-vdW": [-6.0, -1.5, 1.2], "HSE06-D3(BJ)": [-7.2, -2.5, 0.2], "ωB97M-V": [-5.7, -1.7, 0.8], "spread": [3.5, 2.1, 1.7]}, "notes_on_the_results": {"doubts": ["Its top has no imaginary vibration among the atoms that were moved, so it's very flat, or needs more of the face to move.", "A path with a saddle 0.28 eV lower was passed over, for its poorer product or its other stages.", "The step C₃H₉OSi* + H* → C₃H₁₀OSi uses up a cell's 2 remaining acidic H, so by itself it can take at most 2 of its 4 molecules, and only thins the layer.", "The layer is crowded, in that its weakest molecule gains 0.4 eV less than a lone one in r²SCAN+rVV10. Any one molecule's loss can relieve that, so a fast loss may only thin the layer."]}}, "loss_by_H₂O": {"equation": "C₃H₉Si* + H₂O → C₃H₁₀OSi + H*", "doubts": ["Some of these results are doubtful; see the notes after them."], "reaction_energy_with_the_by_product_in_the_gas_eV": {"rev-vdW-DF2": 0.29, "optB88-vdW": 0.51, "HSE06-D3(BJ)": 0.46, "ωB97M-V": 0.45}, "vibrations": "calculated", "log10_rate_per_molecule_per_second": {"rev-vdW-DF2": [-12.5, -9.8], "HSE06-D3(BJ)": [-14.0, -11.0, -9.0], "ωB97M-V": [-13.4, -10.5, -8.6]}, "notes_on_the_results": {"doubts": ["The layer is crowded, in that its weakest molecule gains 0.4 eV less than a lone one in r²SCAN+rVV10. Any one molecule's loss can relieve that, so a fast loss may only thin the layer."]}}}}, "precursor_on_a_full_layer": {"W(110)": {"note": "These take the layer as given, though r²SCAN+rVV10 doesn't show it to stay at 150 or 250 or 350 °C.", "cell": "1.48 nm², with 147 atoms in the slab and its layer, 2×2 k-points and a cutoff of 510 eV", "whole_molecule": {"held_by": "no bond or hydrogen bond, going by distances", "shortest_distances_Å": {"its Al to an inhibitor's C": 2.64}, "height_of_its_Al_above_the_undisturbed_layer's_highest_heavy_atom_Å": 2.1, "bader_charge_of_the_bound_molecule_e": -0.02, "binding_energy_eV": {"r²SCAN+rVV10": -0.67, "rev-vdW-DF2": -0.58, "optB88-vdW": -0.76, "spread": "0.18 eV (27%)"}, "vibrations": "estimated", "desorption": {"log10_prefactor_per_second_at_250_C": 17.5, "log10_rate_constant_per_second": {"r²SCAN+rVV10": [10.8, 12.1, 13.0], "rev-vdW-DF2": [12.0, "at once", "at once"], "optB88-vdW": [9.7, 11.2, 12.2], "spread": [2.3, null, null]}}}, "other_reactions": [{"equation": "[C₅H₁₄NSi]* + AlEt₃ → Et* + [C₅H₁₄NSi]AlEt₂*, where the inhibitor's group is in square brackets", "r²SCAN+rVV10": {"reaction_energy_eV": 0.16}, "notes_on_the_results": {"doubts": ["At 250 °C its product mostly falls back."]}}]}, "SiO₂": {"note": "These take the layer as given, though r²SCAN+rVV10 doesn't show it to stay at 350 °C.", "cell": "1.45 nm², with 149 atoms in the slab and its layer, 1×1 k-points and a cutoff of 540 eV", "whole_molecule": {"held_by": "no bond or hydrogen bond, going by distances", "shortest_distances_Å": {"its Al to an inhibitor's C": 2.63}, "height_of_its_Al_above_the_undisturbed_layer's_highest_heavy_atom_Å": 0.9, "bader_charge_of_the_bound_molecule_e": 0.0, "binding_energy_eV": {"r²SCAN+rVV10": -0.7, "rev-vdW-DF2": -0.59, "optB88-vdW": -0.87, "HSE06-D3(BJ)": -0.75, "ωB97M-V": -0.79, "spread": "0.28 eV (40%)"}, "vibrations": "estimated", "desorption": {"log10_prefactor_per_second_at_250_C": 17.5, "log10_rate_constant_per_second": {"r²SCAN+rVV10": [10.5, 11.9, 12.8], "rev-vdW-DF2": [11.8, 13.0, "at once"], "optB88-vdW": [8.4, 10.2, 11.4], "HSE06-D3(BJ)": [9.9, 11.4, 12.3], "ωB97M-V": [9.4, 11.0, 12.0], "spread": [3.4, 2.8, null]}}}, "fastest_reaction_by_r²SCAN+rVV10_at_250_C": {"equation": "O–H* + AlEt₃ → O–AlEt₂* + C₂H₆", "sort": "exchange of its Et with the face's O–H", "lengths_at_its_top_Å": {"O–H, parting": 1.16, "Al–C, parting": 2.11, "H–C, forming": 1.48, "Al–O, forming": 2.43}, "reaction_energy_with_the_by_product_in_the_gas_eV": {"r²SCAN+rVV10": -2.02, "rev-vdW-DF2": -1.76, "optB88-vdW": -2.04, "HSE06-D3(BJ)": -1.94, "ωB97M-V": -2.14, "spread": "0.38 eV (19%)"}, "desorption_barrier_of_the_by_product_eV": {"r²SCAN+rVV10": 0.13, "rev-vdW-DF2": 0.13, "optB88-vdW": 0.21, "HSE06-D3(BJ)": 0.15, "ωB97M-V": 0.15, "spread": "0.08 eV (62%)"}, "vibrations": "calculated and estimated", "log10_prefactor_per_second_at_250_C": 9.9}, "other_reactions": [{"equation": "O–[C₃H₉Si]* + AlEt₃ → O–AlEt₂* + [C₃H₉Si]Et, where the inhibitor's group is in square brackets", "r²SCAN+rVV10": {"reaction_energy_with_the_by_product_in_the_gas_eV": -1.38}}]}}, "precursor_on_a_layer_with_one_molecule_missing": {"W(110)": {"note": "These take the layer as given, though r²SCAN+rVV10 doesn't show it to stay at 150 or 250 or 350 °C.", "cell": "1.48 nm², with 126 atoms in the slab and its layer, 2×2 k-points and a cutoff of 510 eV", "not_searched": ["No further reaction was searched, since in the learned potential the precursor reacts freely with the face itself."], "whole_molecule": {"held_by": "bonding of its Al to the face's W and bonding of its C to the face's W", "shortest_distances_Å": {"its Al to the face's W": 2.7}, "height_of_its_Al_above_the_undisturbed_layer's_highest_heavy_atom_Å": -2.6, "bader_charge_of_the_bound_molecule_e": -0.16, "binding_energy_eV": {"r²SCAN+rVV10": -2.61, "rev-vdW-DF2": -2.25, "optB88-vdW": -2.29, "spread": "0.36 eV (14%)"}, "vibrations": "estimated", "desorption": {"log10_prefactor_per_second_at_250_C": 20.0, "log10_rate_constant_per_second": {"r²SCAN+rVV10": [-10.4, -4.6, -0.6], "rev-vdW-DF2": [-6.1, -1.1, 2.3], "optB88-vdW": [-6.6, -1.5, 1.9], "spread": [4.3, 3.5, 2.9]}}}, "fastest_reaction_by_r²SCAN+rVV10_at_250_C": {"equation": "AlEt₃ → AlEt₂* + Et*", "doubts": ["Some of these results are doubtful; see the notes after them."], "sort": "scission of its Al–Et bond", "lengths_at_its_top_Å": {"Al–C, parting": 2.66}, "reaction_energy_eV": {"r²SCAN+rVV10": -2.55, "rev-vdW-DF2": -2.18, "optB88-vdW": -2.2, "spread": "0.37 eV (15%)"}, "vibrations": "estimated", "log10_prefactor_per_second_at_250_C": 12.4, "notes_on_the_results": {"doubts": ["By r²SCAN+rVV10 at 250 °C its product mostly falls back, so its rate rests on the assumed further step, and would be higher if that is quicker, as when its parts move apart on the metal or one of them desorbs."]}}}, "SiO₂": {"note": "These take the layer as given, though r²SCAN+rVV10 doesn't show it to stay at 350 °C.", "cell": "1.45 nm², with 137 atoms in the slab and its layer, 1×1 k-points and a cutoff of 540 eV", "whole_molecule": {"held_by": "bonding of its Al to the face's O", "shortest_distances_Å": {"its Al to the face's O": 2.05}, "height_of_its_Al_above_the_undisturbed_layer's_highest_heavy_atom_Å": -0.2, "bader_charge_of_the_bound_molecule_e": 0.03, "binding_energy_eV": {"r²SCAN+rVV10": -1.08, "rev-vdW-DF2": -0.89, "optB88-vdW": -1.2, "HSE06-D3(BJ)": -1.07, "ωB97M-V": -1.15, "spread": "0.31 eV (29%)"}, "vibrations": "estimated", "desorption": {"log10_prefactor_per_second_at_250_C": 19.1, "log10_rate_constant_per_second": {"r²SCAN+rVV10": [7.7, 9.9, 11.4], "rev-vdW-DF2": [10.0, 11.7, 12.9], "optB88-vdW": [6.3, 8.7, 10.4], "HSE06-D3(BJ)": [7.9, 10.0, 11.5], "ωB97M-V": [6.9, 9.3, 10.8], "spread": [3.7, 3.0, 2.5]}}}, "fastest_reaction_by_r²SCAN+rVV10_at_250_C": {"equation": "O–H* + AlEt₃ → O–AlEt₂* + C₂H₆", "sort": "exchange of its Et with the face's O–H", "lengths_at_its_top_Å": {"O–H, parting": 1.09, "Al–C, parting": 2.11, "H–C, forming": 1.64, "Al–O, forming": 1.97}, "reaction_energy_with_the_by_product_in_the_gas_eV": {"r²SCAN+rVV10": -2.59, "rev-vdW-DF2": -2.34, "optB88-vdW": -2.59, "HSE06-D3(BJ)": -2.49, "ωB97M-V": -2.63, "spread": "0.29 eV (11%)"}, "desorption_barrier_of_the_by_product_eV": {"r²SCAN+rVV10": 0.3, "rev-vdW-DF2": 0.3, "optB88-vdW": 0.43, "HSE06-D3(BJ)": 0.34, "ωB97M-V": 0.34, "spread": "0.13 eV (43%)"}, "vibrations": "calculated and estimated", "log10_prefactor_per_second_at_250_C": 12.7}, "other_reactions": [{"equation": "O–[C₃H₉Si]* + AlEt₃ → O–AlEt₂* + [C₃H₉Si]Et, where the inhibitor's group is in square brackets", "r²SCAN+rVV10": {"reaction_energy_with_the_by_product_in_the_gas_eV": -1.1}}]}}, "comparison": {"about": "These are calculated steps on ideal slabs, and no forecast of whether or where a film grows, even where the methods agree. A rule that we built on such steps called 22 of 50 published cases of selective deposition rightly (44%), where always saying “no selectivity” gets 25. What follows comes from the same states as the rates above. The precursor's uptake is how often an empty site gains it for at least a second. Where the bound molecule stays that long, every collision is assumed to count, less any that a calculated saddle before that state turns back. Otherwise it's the collisions times the chance of its likeliest reaction that leaves its central atom there. It has a range where a product can fall back or carry that atom off, or where the whole molecule, if it ignored its neighbours, would fill most sites but leaves within a second, as the further step that uses that state up takes a second or no time. Where r²SCAN+rVV10 has a by-product leave within that second, its calculated exit is the further step, and gives no range. By our own criterion the inhibitor stays where a lone molecule takes the layer's form within 100 s at 100 Pa, and then can't return to the gas within a second. A form that loses an H to a metal, or an acidic one to a bare metallic nitride's N or a metal's adsorbed O (whose hop to the metal is assumed), stays instead unless it's over 0.2 eV uphill in free energy, with that H adsorbed or gone as H₂ at 0.1 Pa, and always where we lack the H's energy. The layer is then taken to be complete, unless heat removes one of its molecules, or takes one over the top of a scission on a metal (other than a β hydrogen's), within a second, which may only thin it, and the precursor then has no rate. Nor has it where a form that wouldn't last crosses such a top, or loses one of two fragments other than H, sooner than it returns to the gas. Otherwise, where no form stays the surface is taken to be clean, though a few molecules may still break there, and where only another form does, whose layer wasn't calculated, the precursor has no rate. A layer is full by our own cut-off on what a further molecule gains, and a missing molecule's site is as it was before the inhibitor came. Further bonds, cross-links and reactions of a molecule's leftover ligands are left out, and only a few sorts of loss were searched. A form that has given off a by-product is assumed not to return, though on a hydroxylated oxide it might, by taking a neighbouring OH's proton.", "the_inhibitor's_fate": {"W(110)": {"note": "These leave out a possible way of decomposing, which wasn't searched.", "r²SCAN+rVV10": ["thins or decomposes", "thins or decomposes", "thins or decomposes"], "rev-vdW-DF2": ["thins or decomposes", "thins or decomposes", "thins or decomposes"], "optB88-vdW": ["thins or decomposes", "thins or decomposes", "thins or decomposes"]}, "SiO₂": {"r²SCAN+rVV10": ["stays", "stays", "is thinned by heat"], "rev-vdW-DF2": ["stays", "stays", "is thinned by heat"], "optB88-vdW": ["stays", "stays", "is thinned by heat"], "HSE06-D3(BJ)": ["stays", "stays", "is thinned by heat"], "ωB97M-V": ["stays", "stays", "is thinned by heat"]}}, "log10_of_the_precursor's_uptake_on_W(110)_over_that_on_SiO₂": {"without the inhibitor": {"r²SCAN+rVV10": [0.0, 0.0, 0.0], "rev-vdW-DF2": [0.0, 0.0, 0.1], "optB88-vdW": [0.0, 0.0, 0.0], "spread": [0.0, 0.0, 0.1]}}, "at_250_C": {"the inhibitor": "By r²SCAN+rVV10, on W(110) the inhibitor thins or decomposes, and on SiO₂ it stays. On W(110) heat breaks up a better-held molecule of the layer in very roughly 10^-11 s (C₅H₁₄NSi* → CH₂* + C₄H₁₂NSi*, -0.3 eV), though its fragments may rejoin. What that leaves can differ from the calculated gap. On W(110) H₂O removes a better-held molecule of the layer in about 10^1 s (C₅H₁₄NSi* + H₂O → SiMe₃(NMe₂) + OH*, +0.4 eV), which may only thin it, as it's crowded. What that leaves can differ from the calculated gap. On SiO₂ the inhibitor's own barrier is rough, as its top is no saddle. On SiO₂ heat removes a better-held molecule of the layer in very roughly 10^1 s (C₃H₉OSi* + H* → C₃H₁₀OSi, +2.2 eV), but that uses up the acidic H, and so only thins it. What that leaves can differ from the calculated gap. On SiO₂ one more molecule would still lower the free energy, by about 0.5 eV. On SiO₂ our full layer is denser than most measured trimethylsilyl layers on silica, so a real one may block far less.", "without the inhibitor": "By r²SCAN+rVV10, on W(110) the precursor binds by 2.7 eV and stays, and is assumed to be taken up at every collision, which is an upper limit, as any barrier on its way in is left out. On SiO₂ the precursor is taken up by reacting (O–H* + AlEt₃ → O–AlEt₂* + C₂H₆), at about 10^4 s⁻¹. Its calculated uptake is within tenfold on the two by all 3 methods. It's over 1 s⁻¹ on both by all 3 methods."}}, "run_times": {"about": "Measured hours of all the calculations that this pair draws on, most of which other records share. A card is a GPU.", "programs": ["dft", "dft", "PET-MAD-S 1.6.0", "simple-dftd3 1.7"], "r²SCAN+rVV10": {"core_hours": 1922.16}, "rev-vdW-DF2": {"core_hours": 144.56}, "optB88-vdW": {"core_hours": 157.26}, "HSE06-D3(BJ)": {"core_hours": 61.74, "card_hours": 0.13}, "ωB97M-V": {"core_hours": 106.92, "card_hours": 0.24}, "searches, and other runs": {"core_hours": 488.89, "card_hours": 0.24}}}